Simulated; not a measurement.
{"material": "RuZn₃ on 4H-SiC(0001)", "family": "contacts to silicon carbide", "design": {"semiconductor": "4H-SiC", "face": "(0001)", "contact": "RuZn3"}, "name": "RuZn₃ on 4H-SiC(0001)", "semiconductor": "4H-SiC", "semiconductor_face": "(0001)", "contact": "RuZn3", "contact_structure": "relaxed from COD 7007706", "contact_space_group": "I4/mmm", "spin": "none, so any magnetic order is left out", "terminating_element": null, "segregated_element": null, "method": "Periodic cells of alternating semiconductor and contact, each with two interfaces and its own orientation of the contact, which takes the strain. The learned potential PET-MAD chose each cell's endings and arrangement. Our DFT code then relaxed all but the semiconductor's middle in r²SCAN (PAW, 480 eV). A barrier joins r²SCAN's Fermi level to the bulk's HSE06 band edges through the electrostatic potential in that middle, with spin–orbit coupling in the valence edge. It is the named face's, and the interface energy is the mean of that face's and the opposite one's. The interface energy is against the bulk semiconductor and the strained contact, whose strain energy is the learned potential's, at the chemical potentials given, which are in the middle of any range that is left free, and against the pure element for any added atoms. That with no reservoir has each cell at the potentials that favour it least, of those that the two crystals allow. A relaxation has settled once its forces are under 0.12 eV/Å and the next step promises under 0.03 eV, or once they are under 0.35 eV/Å and two steps have gained under 0.03 eV.", "check_against_measurements": {"summary": "This method failed its comparison with measurements on such contacts. Against 8 published barriers of cleanly laid or reacted contacts on bare 6H-SiC, it was 0.39 eV off (root mean square), and 0.18 eV too high on average. Seven more, on oxygen-covered 3C-SiC, were 0.71 eV too low. Over all 15, the difference between two contacts was 0.51 eV off, which is worse than the 0.41 eV of predicting none, and had the right sign in only 12 of 23 pairs that differ by 0.2 eV or more. Most compounds, and interface energies, are unchecked. The calculated gaps are 0.11 to 0.14 eV under the measured ones in Hara's thesis (Kyoto University). So these values are this method's, and aren't known to be a real contact's.", "properties": {}}, "notes": ["with one cell, the barrier is that of the arrangement found, and another search could give a different one", "on this polar face the barrier is rough, as the potential's slope in the semiconductor's middle is followed in a straight line to the face", "every interface is clean and at 0 K; the search lets the outer 3 to 4 Å of each crystal mix, which for a reactive metal can take up most or all of the contact, as that may be only 11 Å thick", "the search is short and can miss the lowest arrangement, and the barriers have no image lowering or band bending", "the k-mesh is shifted to leave out the zone's centre, so states at a band's very edge aren't sampled; a negative barrier means that the Fermi level lies in the band, and its size is rough", "VASP supplied the band edges' small steps from the k-mesh to the true extrema, and the spin–orbit shift", "the search could add or remove outer atoms, so the element that meets the contact needn't be the one that usually ends this face"], "electron_barrier_eV": 1.86, "hole_barrier_eV": 1.28, "hse06_band_gap_eV": 3.14, "interface_energy_J_per_m2": 1.31, "interface_energy_with_no_reservoir_J_per_m2": 1.66, "values_are": "means over the cells", "cells_without_a_result": 0, "barrier_standard_error_eV": 0.27, "barrier_standard_error_is": "from the 0.27 eV by which such a contact's cells usually scatter", "chemical_potentials_against_the_elements_eV": {"Si": -0.36, "C": -0.36, "Ru": -0.34, "Zn": -0.11}, "cells": [{"contact_face": "(001)", "contact_strains_percent": [0.6, -3.2], "area_angstrom2": 41.0, "formula": "C45Ru15Si50Zn45", "electron_barrier_eV": 1.86, "hole_barrier_eV": 1.28, "interface_energy_J_per_m2": 1.31, "rough_electron_barrier_at_the_opposite_face_eV": 1.08, "k_mesh": [6, 4, 1], "largest_force_eV_per_angstrom": 0.069, "relaxation_settled": true, "thickest_mixed_layer_angstrom": 0.0, "contact_atoms": 60, "contact_atoms_over_3.6_angstrom_from_the_semiconductors": 48, "structure_from_the_learned_potential": {"lattice_angstrom": [[0.0, 5.327, 0.0], [-7.689, -2.664, 0.0], [0.188, -0.984, 44.506]], "species": ["Zn", "Zn", "Zn", "Zn", "Zn", "Zn", "Zn", "Zn", "Zn", "Ru", "Ru", "Ru", "Si", "Si", "Si", "Si", "Si", "C", "C", "C", "C", "C", "Si", "Si", "Si", "Si", "Si", "C", "C", "C", "C", "C", "Si", "Si", "Si", "Si", "Si", "C", "C", "C", "C", "C", "Si", "Si", "Si", "Si", "Si", "C", "C", "C", "C", "C", "Si", "Si", "Si", "Si", "Si", "C", "C", "C", "C", "C", "Si", "Si", "Si", "Si", "Si", "C", "C", "C", "C", "C", "Si", "Si", "Si", "Si", "Si", "C", "C", "C", "C", "C", "Si", "Si", "Si", "Si", "Si", "C", "C", "C", "C", "C", "Si", "Si", "Si", "Si", "Si", "C", "C", "C", "C", "C", "Si", "Si", "Si", "Si", "Si", "Zn", "Zn", "Zn", "Zn", "Zn", "Zn", "Zn", "Zn", "Zn", "Ru", "Ru", "Ru", "Zn", "Zn", "Zn", "Zn", "Zn", "Zn", "Ru", "Ru", "Ru", "Zn", "Zn", "Zn", "Zn", "Zn", "Zn", "Zn", "Zn", "Zn", "Zn", "Zn", "Zn", "Ru", "Ru", "Ru", "Zn", "Zn", "Zn", "Zn", "Zn", "Zn", "Ru", "Ru", "Ru", "Zn", "Zn", "Zn"], "cartesian_positions_angstrom": [[-1.522, 0.017, -16.28], [-6.691, 2.768, -16.158], [-4.048, -0.098, -16.16], [-6.678, 0.184, -16.088], [-4.065, 2.491, -16.086], [-1.529, 2.679, -16.065], [-5.375, -1.323, -14.498], [-2.571, 0.883, -14.181], [-0.5, 4.454, -14.165], [-0.133, 1.86, -13.828], [-2.933, 3.48, -13.81], [-5.38, 1.341, -13.664], [-7.042, 2.833, -12.328], [-3.707, -0.131, -12.326], [-1.546, 2.624, -12.248], [-6.146, -0.244, -12.15], [-4.616, 2.931, -12.148], [-7.632, 2.654, -10.484], [-3.132, 0.016, -10.471], [-1.535, 2.641, -10.41], [-4.586, 2.674, -10.308], [-6.18, -0.003, -10.306], [-1.539, 4.459, -9.879], [-3.081, 1.762, -9.76], [-7.691, -0.914, -9.748], [-6.141, 1.772, -9.733], [-4.622, -0.879, -9.7], [-1.538, 4.445, -7.952], [-3.069, 1.766, -7.88], [-0.01, 1.761, -7.875], [-6.153, 1.779, -7.86], [-4.61, -0.881, -7.839], [-0.009, 3.551, -7.259], [-3.064, 3.551, -7.253], [-1.54, 0.875, -7.246], [-6.154, -1.776, -7.223], [-4.612, 0.893, -7.222], [-1.539, 0.88, -5.355], [-6.153, -1.774, -5.341], [-7.696, 0.888, -5.362], [-3.068, 3.552, -5.359], [-4.612, 0.893, -5.34], [-7.693, -0.888, -4.723], [-4.61, -0.888, -4.722], [-6.156, 1.775, -4.72], [-1.537, 4.437, -4.72], [-3.073, 1.776, -4.721], [-7.69, -0.888, -2.836], [-4.614, -0.888, -2.836], [-6.152, 1.776, -2.836], [-1.538, 4.44, -2.836], [-3.076, 1.776, -2.836], [-6.152, 0.0, -2.205], [-3.076, 0.0, -2.205], [-4.614, 2.664, -2.205], [0.0, 0.0, -2.205], [-1.538, 2.664, -2.205], [-6.152, 0.0, -0.312], [-3.076, 0.0, -0.312], [-4.614, 2.664, -0.312], [0.0, 0.0, -0.312], [-1.538, 2.664, -0.312], [-7.69, -0.888, 0.312], [-4.614, -0.888, 0.312], [-6.152, 1.776, 0.312], [-1.538, 4.44, 0.312], [-3.076, 1.776, 0.312], [-7.69, -0.888, 2.199], [-4.614, -0.888, 2.199], [-6.152, 1.776, 2.199], [-1.538, 4.44, 2.199], [-3.076, 1.776, 2.199], [-1.538, 0.888, 2.83], [-6.152, -1.776, 2.83], [-7.69, 0.888, 2.83], [-3.076, 3.552, 2.83], [-4.614, 0.888, 2.83], [-1.537, 0.89, 4.726], [-6.151, -1.774, 4.726], [-7.689, 0.89, 4.725], [-3.076, 3.553, 4.725], [-4.613, 0.89, 4.726], [-7.689, -0.886, 5.351], [-4.614, -0.886, 5.35], [-6.152, 1.776, 5.351], [-1.538, 4.441, 5.35], [-3.076, 1.778, 5.35], [-1.536, 4.441, 7.238], [-3.075, 1.779, 7.239], [-4.614, -0.885, 7.239], [-6.152, 1.777, 7.24], [-7.689, -0.882, 7.243], [-3.075, 0.001, 7.869], [-7.689, 2.669, 7.872], [-4.614, 2.665, 7.872], [-1.539, 2.667, 7.876], [-6.15, 0.003, 7.879], [-3.072, -0.006, 9.754], [-0.003, 0.006, 9.761], [-4.62, 2.658, 9.76], [-1.547, 2.665, 9.775], [-6.145, 0.001, 9.78], [-1.536, 4.447, 10.416], [-3.085, 1.753, 10.418], [-4.604, -0.907, 10.42], [-7.691, -0.889, 10.422], [-6.158, 1.783, 10.42], [-1.301, 1.691, 12.759], [-6.52, -0.974, 12.782], [-3.816, 1.676, 12.822], [-3.989, -0.987, 12.825], [-6.415, 1.708, 12.838], [-1.364, 4.376, 12.838], [-0.059, 2.983, 14.701], [-2.618, 0.383, 14.717], [-5.184, 3.027, 14.719], [-2.614, 3.07, 14.822], [-5.189, 0.375, 14.826], [-0.058, 0.287, 14.853], [-6.46, 1.68, 16.695], [-3.903, -0.968, 16.68], [-1.337, 1.691, 16.669], [-6.465, -0.981, 16.673], [-3.897, 1.696, 16.675], [-1.34, 4.347, 16.7], [-0.056, 0.37, 18.517], [-5.179, 0.349, 18.515], [-2.621, 3.01, 18.517], [-5.184, 3.015, 18.681], [-2.62, 0.351, 18.679], [-0.057, 3.028, 18.681], [-6.467, -0.971, 20.575], [-3.903, 1.684, 20.576], [-1.34, 4.356, 20.578], [-6.468, 1.692, 20.576], [-3.901, -0.977, 20.577], [-1.339, 1.692, 20.578], [-0.059, 0.364, 22.47], [-5.185, 0.353, 22.468], [-2.62, 3.013, 22.469], [-5.184, 3.016, 22.627], [-2.624, 0.355, 22.642], [-0.053, 3.021, 22.642], [-1.337, 4.354, 24.447], [-6.459, -0.948, 24.488], [-3.904, 1.659, 24.487], [-1.337, 1.69, 24.492], [-6.457, 1.722, 24.464], [-3.908, -1.014, 24.464], [-2.63, 0.23, 26.309], [-0.045, 3.15, 26.311], [-5.181, 3.013, 26.333], [-0.061, 0.495, 26.454], [-5.183, 0.35, 26.466], [-2.614, 2.885, 26.453]]}, "structure_relaxed_in_r2scan": {"lattice_angstrom": [[0.0, 5.327, 0.0], [-7.689, -2.664, 0.0], [0.187, -0.991, 44.474]], "species": ["Zn", "Zn", "Zn", "Zn", "Zn", "Zn", "Zn", "Zn", "Zn", "Ru", "Ru", "Ru", "Si", "Si", "Si", "Si", "Si", "C", "C", "C", "C", "C", "Si", "Si", "Si", "Si", "Si", "C", "C", "C", "C", "C", "Si", "Si", "Si", "Si", "Si", "C", "C", "C", "C", "C", "Si", "Si", "Si", "Si", "Si", "C", "C", "C", "C", "C", "Si", "Si", "Si", "Si", "Si", "C", "C", "C", "C", "C", "Si", "Si", "Si", "Si", "Si", "C", "C", "C", "C", "C", "Si", "Si", "Si", "Si", "Si", "C", "C", "C", "C", "C", "Si", "Si", "Si", "Si", "Si", "C", "C", "C", "C", "C", "Si", "Si", "Si", "Si", "Si", "C", "C", "C", "C", "C", "Si", "Si", "Si", "Si", "Si", "Zn", "Zn", "Zn", "Zn", "Zn", "Zn", "Zn", "Zn", "Zn", "Ru", "Ru", "Ru", "Zn", "Zn", "Zn", "Zn", "Zn", "Zn", "Ru", "Ru", "Ru", "Zn", "Zn", "Zn", "Zn", "Zn", "Zn", "Zn", "Zn", "Zn", "Zn", "Zn", "Zn", "Ru", "Ru", "Ru", "Zn", "Zn", "Zn", "Zn", "Zn", "Zn", "Ru", "Ru", "Ru", "Zn", "Zn", "Zn"], "cartesian_positions_angstrom": [[-1.521, 0.024, -16.238], [-6.683, 2.749, -16.155], [-4.051, -0.053, -16.163], [-6.677, 0.171, -16.08], [-4.06, 2.527, -16.076], [-1.525, 2.685, -16.024], [-5.366, -1.311, -14.506], [-2.589, 0.931, -14.162], [-0.465, 4.408, -14.157], [-0.108, 1.811, -13.83], [-2.946, 3.538, -13.812], [-5.38, 1.35, -13.676], [-7.041, 2.821, -12.319], [-3.699, -0.11, -12.313], [-1.543, 2.628, -12.284], [-6.132, -0.243, -12.154], [-4.612, 2.939, -12.154], [-7.631, 2.656, -10.469], [-3.137, 0.02, -10.453], [-1.537, 2.643, -10.424], [-4.588, 2.678, -10.304], [-6.18, 0.0, -10.302], [-1.542, 4.458, -9.882], [-3.078, 1.77, -9.762], [-7.695, -0.906, -9.752], [-6.141, 1.775, -9.731], [-4.625, -0.878, -9.696], [-1.539, 4.444, -7.946], [-3.068, 1.768, -7.876], [-0.011, 1.762, -7.873], [-6.15, 1.78, -7.856], [-4.614, -0.881, -7.834], [-0.01, 3.552, -7.26], [-3.065, 3.551, -7.253], [-1.541, 0.875, -7.247], [-6.157, -1.775, -7.225], [-4.61, 0.895, -7.224], [-1.539, 0.879, -5.354], [-6.154, -1.774, -5.341], [-7.696, 0.887, -5.361], [-3.069, 3.55, -5.357], [-4.614, 0.892, -5.34], [-7.694, -0.889, -4.723], [-4.611, -0.888, -4.722], [-6.156, 1.776, -4.721], [-1.538, 4.437, -4.721], [-3.073, 1.775, -4.722], [-7.69, -0.888, -2.836], [-4.614, -0.888, -2.836], [-6.152, 1.776, -2.836], [-1.538, 4.44, -2.836], [-3.076, 1.776, -2.836], [-6.152, 0.0, -2.205], [-3.076, 0.0, -2.205], [-4.614, 2.664, -2.205], [0.0, 0.0, -2.205], [-1.538, 2.664, -2.205], [-6.152, 0.0, -0.312], [-3.076, 0.0, -0.312], [-4.614, 2.664, -0.312], [0.0, 0.0, -0.312], [-1.538, 2.664, -0.312], [-7.69, -0.888, 0.312], [-4.614, -0.888, 0.312], [-6.152, 1.776, 0.312], [-1.538, 4.44, 0.312], [-3.076, 1.776, 0.312], [-7.69, -0.888, 2.199], [-4.614, -0.888, 2.199], [-6.152, 1.776, 2.199], [-1.538, 4.44, 2.199], [-3.076, 1.776, 2.199], [-1.538, 0.888, 2.83], [-6.152, -1.776, 2.83], [-7.69, 0.888, 2.83], [-3.076, 3.552, 2.83], [-4.614, 0.888, 2.83], [-1.537, 0.887, 4.723], [-6.153, -1.777, 4.722], [-7.69, 0.886, 4.72], [-3.076, 3.552, 4.72], [-4.613, 0.888, 4.721], [-7.69, -0.887, 5.353], [-4.615, -0.887, 5.347], [-6.153, 1.774, 5.348], [-1.537, 4.437, 5.348], [-3.074, 1.776, 5.348], [-1.535, 4.434, 7.233], [-3.076, 1.774, 7.234], [-4.614, -0.889, 7.232], [-6.156, 1.773, 7.233], [-7.69, -0.887, 7.245], [-3.072, -0.005, 7.861], [-7.691, 2.663, 7.871], [-4.618, 2.66, 7.861], [-1.542, 2.662, 7.88], [-6.147, 0.0, 7.877], [-3.067, -0.015, 9.744], [-0.0, -0.0, 9.762], [-4.622, 2.652, 9.745], [-1.549, 2.659, 9.796], [-6.137, -0.001, 9.789], [-1.534, 4.449, 10.423], [-3.103, 1.741, 10.405], [-4.588, -0.918, 10.408], [-7.684, -0.896, 10.415], [-6.154, 1.786, 10.419], [-1.29, 1.698, 12.793], [-6.527, -0.959, 12.788], [-3.807, 1.656, 12.789], [-3.992, -0.999, 12.802], [-6.416, 1.728, 12.837], [-1.362, 4.391, 12.84], [-0.054, 3.095, 14.691], [-2.613, 0.323, 14.702], [-5.182, 2.998, 14.706], [-2.624, 2.982, 14.797], [-5.175, 0.333, 14.801], [-0.05, 0.433, 14.842], [-6.454, 1.679, 16.652], [-3.905, -0.958, 16.674], [-1.334, 1.698, 16.717], [-6.464, -0.976, 16.712], [-3.891, 1.706, 16.688], [-1.34, 4.353, 16.636], [-0.057, 0.205, 18.525], [-5.176, 0.406, 18.523], [-2.616, 3.134, 18.522], [-5.184, 3.057, 18.682], [-2.61, 0.441, 18.684], [-0.055, 2.91, 18.691], [-6.459, -1.026, 20.578], [-3.902, 1.762, 20.578], [-1.335, 4.338, 20.578], [-6.462, 1.639, 20.575], [-3.896, -0.901, 20.576], [-1.337, 1.673, 20.579], [-0.058, 0.25, 22.459], [-5.184, 0.382, 22.463], [-2.612, 3.109, 22.459], [-5.18, 3.053, 22.636], [-2.62, 0.484, 22.635], [-0.054, 2.867, 22.632], [-1.335, 4.349, 24.414], [-6.456, -0.973, 24.508], [-3.907, 1.698, 24.494], [-1.337, 1.686, 24.528], [-6.463, 1.69, 24.435], [-3.898, -0.967, 24.448], [-2.631, 0.235, 26.342], [-0.04, 3.155, 26.345], [-5.18, 3.016, 26.353], [-0.062, 0.486, 26.458], [-5.181, 0.357, 26.452], [-2.607, 2.9, 26.455]]}}], "notes_on_the_results": {"notes": ["the search could add or remove atoms at the chemical potentials given, as if from a reservoir, and the interface energy includes what that gained; had the two crystals been their only source, with pure elements left over, the same cells would give 1.66 J/m², or less if those elements reacted in turn"]}, "run_times": ["structure search with the learned potential PET-MAD (155 atoms): 634 s on 16 vCPUs (Intel Xeon).", "r²SCAN relaxation in our DFT code (155 atoms): 402 s on 16 vCPUs (Intel Xeon).", "r²SCAN single point in our DFT code (155 atoms): 773 s on 16 vCPUs (AMD EPYC)."]}